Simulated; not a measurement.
{"formula": "NaSbSeS", "space_group": "R3m", "property": "Mössbauer parameters", "of": {"nucleus": "121Sb"}, "method": {"name": "r²SCAN", "program": "dft", "known_error": "In our tests its isomer shifts missed 16 measured ones by 0.5 mm/s on average, and its quadrupole couplings missed 83 measured ones of various elements, three of them Sb's, by 10% in the median."}, "notes": ["The parameters are for atoms at rest. Velocities are for the γ ray of 37.13 keV. The coupling is eQVzz, for the ground level's tabulated quadrupole moment Q of −543 mb (Stone, IAEA, INDC(NDS)-0833, 2021).", "The isomer shift is against InSb, from the density at the nucleus by a straight line that is fitted to the measured shifts of 16 sites. In our tests that line put InSb itself at +0.47 mm/s, and not at zero. How well it ranks similar crystals hasn't been tested.", "Spin–orbit coupling is left out, which can move the gradients at and beside Sb. In our tests it moved some heavy elements' by next to nothing, and Bi's in Bi₂Se₃ by over half.", "The remaining notes are on the crystal's structure and ground state.", "With spin–orbit coupling a gap in r²SCAN is usually too narrow, so it needn't be nearer the real one than the gap without."], "caution": "The crystal's structure or ground state is in some doubt; see the notes after the results.", "structure": {"cell": {"a": 4.042, "c": 20.616}, "sites": [["Na", "3a", 0, 0, 0], ["Sb", "3a", 0, 0, 0.4914], ["Se", "3a", 0, 0, 0.2391], ["S", "3a", 0, 0, 0.7499]], "relaxed_in": "r²SCAN", "starting_structure": "a calculated one from the Alexandria database"}, "values": {"sites": {"Sb": {"isomer_shift_mm_per_s": -8.8, "quadrupole_coupling_mm_per_s": -0.43, "Vzz_1e21_V_per_m2": 0.99, "asymmetry": 0, "Vzz_axis": "along c"}}}, "ground_state": {"method": "r²SCAN", "program": "dft", "energy_above_hull_meV_per_atom": 52, "magnetic_order": "none"}, "notes_on_the_results": {"notes": ["By Löwdin's projections, Sb's valence shell holds 1.96 s and 2.29 p electrons, of which the p orbital along the axis of Vzz holds 0.76 electrons, and the two across it 0.77 each on average. These counts move charge from anions to cations, so they compare only between sites with like neighbours, and to about 0.03 electron. In our tests an imbalance of under 0.2 electron followed the gradient poorly. In a few test crystals an s electron was worth about −19 mm/s of shift, and a p electron +1.", "The remaining notes are on the crystal's structure and ground state.", "Without spin–orbit coupling, a narrow gap in r²SCAN of a compound of Sb, Te, Hg or Tl can be too wide as well as too narrow."]}, "run_times": {"this_property": ["r²SCAN single point with electric field gradients (4 atoms, 400 k-points): 13 s on 4 vCPUs (Intel Xeon).", "r²SCAN single point (4 atoms, 400 k-points): 15 s on 4 vCPUs (Intel Xeon).", "Together these used 1.9 vCPU-minutes."]}}